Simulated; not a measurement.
{"formula": "SrGa4O7", "space_group": "Pmn2_1", "property": "elastic stiffness", "method": {"name": "r²SCAN, from the stresses under strains of about 1% with the atoms relaxed, at 0 K", "program": "dft", "known_error": "In our tests of r²SCAN on semiconductors and insulators without moments, the bulk modulus was typically 6% from the measured one (167 crystals), and the shear modulus 4%, mostly too high (57)."}, "notes": ["The constants are the independent ones, in Voigt's notation, with x along a and y in the plane of a and b.", "The first three moduli are a polycrystal's, as Hill's means of Reuss's and Voigt's bounds, and they give the sound speeds and the Debye temperature. The hydrostatic bulk modulus is a single crystal's, in the limit of zero pressure. The minimum conductivity is Cahill's estimate of what vibrations alone would carry in the same solid fully disordered, at high temperature, and isn't the crystal's.", "An elastically stable crystal can still have unstable vibrations.", "The remaining notes are on the crystal's structure and ground state.", "The gap in r²SCAN is typically 20 to 30% too narrow, by our tests."], "values": {"bulk_modulus_GPa": 37.0, "shear_modulus_GPa": 24.8, "young_modulus_GPa": 60.8, "poisson_ratio": 0.23, "elastically_stable": true, "elastic_constants_GPa": {"C11": 87.7, "C12": 23.4, "C13": 17.3, "C22": 71.4, "C23": 13.3, "C33": 69.6, "C44": 24.9, "C55": 30.0, "C66": 15.1}, "density_g_per_cm3": 4.69, "hydrostatic_bulk_modulus_GPa": 36.6, "bulk_modulus_bounds_GPa": [36.6, 37.4], "shear_modulus_bounds_GPa": [23.9, 25.6], "universal_anisotropy_index": 0.39, "bulk_over_shear_modulus": 1.49, "young_moduli_along_x_y_z_GPa": [77.5, 64.0, 65.0], "linear_compressibilities_along_x_y_z_per_TPa": [6.65, 9.81, 10.8], "longitudinal_sound_speed_km_per_s": 3.87, "transverse_sound_speed_km_per_s": 2.3, "mean_sound_speed_km_per_s": 2.55, "debye_temperature_K": 313, "minimum_lattice_thermal_conductivity_W_per_m_K": 0.81}, "structure": {"cell": {"a": 13.11, "b": 5.213, "c": 4.961}, "sites": [["Sr", "2a", 0, 0.1319, 0], ["Ga", "4b", 0.1172, 0.6696, 0.4585], ["Ga", "4b", 0.2486, 0.1816, 0.4442], ["O", "2a", 0, 0.8133, 0.3396], ["O", "4b", 0.1253, 0.7394, 0.8201], ["O", "4b", 0.1277, 0.3323, 0.3628], ["O", "4b", 0.2316, 0.8429, 0.317]], "relaxed_in": "r²SCAN", "starting_structure": "a calculated one from the Alexandria database"}, "ground_state": {"method": "r²SCAN", "program": "dft", "energy_above_hull_meV_per_atom": 67, "magnetic_order": "none"}, "notes_on_the_results": {"notes": ["The remaining notes are on the crystal's structure and ground state.", "Another structure of this formula, a measured one (COD 2002229) in space group C2/c, lies 63 meV per atom below the crystal."]}, "run_times": {"this_property": ["r²SCAN relaxation in a fixed cell for the elastic constants, 7 runs (24 atoms, 60 k-points): from 15 s (2 steps) to 40 s (5 steps) on 16 vCPUs (AMD EPYC), summing to 3.7 min."]}}